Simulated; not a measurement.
{"formula": "ZnMn4S8", "space_group": "R-3m", "property": "band gap", "method": {"name": "HSE06, without phonons or spin–orbit coupling", "program": "dft", "known_error": "In our tests HSE06 left no gap in two magnets that are measured to have one of about 1 eV or more."}, "notes": ["The calculation keeps the crystal's symmetry, so it could miss a gap that needs orbitals or charges to order, or atoms to pair.", "The remaining notes are on the crystal's structure and ground state.", "Without a U, r²SCAN can turn an insulating sulfide or selenide with moments into a metal, as r²SCAN did GaV₄S₈ in our tests, though most such metals had no gap in HSE06 either.", "r²SCAN can give a metal moments that are too large, or that the real one lacks, and can choose the wrong order."], "caution": "The crystal's structure or ground state is in some doubt; see the notes after the results.", "values": {"band_gap_eV": 0.0}, "structure": {"cell": {"a": 6.883, "c": 17.761}, "sites": [["Zn", "3a", 0, 0, 0], ["Mn", "3b", 0, 0, 0.5], ["Mn", "9d", 0.5, 0, 0.5], ["S", "6c", 0, 0, 0.2395], ["S", "18h", 0.1592, 0.8408, 0.0912]], "relaxed_in": "r²SCAN", "starting_structure": "a calculated one from the Materials Project"}, "ground_state": {"method": "r²SCAN", "program": "dft", "energy_above_hull_meV_per_atom": 67, "band_gap_eV": 0.0, "magnetic_order": "ferrimagnetic"}, "notes_on_the_results": {"notes": ["It isn't counted as a half-metal in HSE06: the majority spin has a gap of 0.39 eV, but the Fermi level lies at or beyond its upper edge.", "The remaining notes are on the crystal's structure and ground state.", "Another structure of this formula, one from Alexandria in space group F-43m, lies 35 meV per atom below the crystal.", "The Mn ions lie on a symmetry axis and, by a rough count from the net moment, may have their d level partly filled, and no run started from a Jahn–Teller distortion that alternates from ion to ion. So r²SCAN could have missed a gap that needs such a distortion, or an order of the orbitals or charges."]}, "run_times": {"this_property": ["HSE06 single point with band energies, 2 runs (13 atoms, 4×4×4 k-mesh, bands at 1 k-point, spin-polarised): 28 to 40 s each on 16 vCPUs (AMD EPYC).", "PBEsol+U single point, 6 runs (13 atoms, 16 k-points, spin-polarised): 4 to 12 s each on 4 vCPUs, summing to 46 s.", "PBEsol+U search for the lowest filling of the orbitals (13 atoms, 16 k-points, spin-polarised, light settings): 12 s on 4 vCPUs (Intel Xeon 6975P-C).", "Together these used 22 vCPU-minutes."]}}